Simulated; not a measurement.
{"formula": "AgNiAuF6", "space_group": "P-31c", "property": "band gap", "method": {"name": "HSE06, without phonons or spin–orbit coupling, but for the values that name the coupling", "program": "dft", "known_error": "In our tests on 44 magnetic insulators of 3d metals, HSE06 missed the measured gap, mostly an edge of absorption, by 0.7 eV on average, and was usually too wide."}, "notes": ["HSE06's band edges were sought on its k-mesh, at points where the ground state's bands lie at or near their edges, and where its own levels pointed to a narrower gap. So a place that symmetry doesn't fix is usually taken from those bands, and is only rough.", "That is with the moments along c, and is only an estimate, since a magnet's band edges may be other states in the two methods.", "Coordinates of k are in the reciprocal axes of the conventional cell.", "The remaining notes are on the crystal's structure and ground state.", "r²SCAN+U can choose the wrong magnetic order, or give one to a crystal that really has none."], "values": {"band_gap_eV": 1.6, "gap_type": "direct", "valence_top_at": "near k = (0.33, 0.33, 0.29)", "conduction_bottom_at": "near k = (0.33, 0.33, 0.29)", "least_direct_gap_eV": 1.6, "band_gap_with_spin_orbit_eV": 1.54, "sizes_of_the_largest_moments_within_atomic_spheres_μB": {"Ni": 1.76, "Au": 1.01, "F": 0.17}}, "structure": {"cell": {"a": 5.483, "c": 9.838}, "sites": [["Ag", "2b", 0, 0, 0], ["Ni", "2c", "1/3", "2/3", 0.25], ["Au", "2d", "2/3", "1/3", 0.25], ["F", "12i", 0.0188, 0.3633, 0.1394]], "relaxed_in": "r²SCAN+U (U = 2.4 eV on Ni)", "starting_structure": "a calculated one from the Alexandria database"}, "ground_state": {"method": "r²SCAN+U", "program": "dft", "energy_above_hull_meV_per_atom": 162, "band_gap_eV": 0.63, "band_gap_with_spin_orbit_eV": 0.57, "magnetic_order": "antiferromagnetic"}, "notes_on_the_results": {"notes": ["The gap with spin–orbit coupling is HSE06's, less the 0.06 eV that the coupling takes from the gap in r²SCAN+U on this structure."]}, "run_times": {"this_property": ["HSE06 single point with band energies (18 atoms, 48 k-points, bands at 6 k-points, spin-polarised): 2.3 min on 16 vCPUs (AMD EPYC)."]}}